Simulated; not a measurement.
{"formula": "MgAu5Ga", "space_group": "P4/mmm", "property": "surface energy and work function", "of": {"face": "(0 0 1)", "termination": "half a plane of Ga, with 2 Au at 1.53 Å beneath it as cut"}, "method": {"name": "r²SCAN on a slab", "program": "dft", "known_error": "In our r²SCAN tests, work functions were 0.2 eV too low on average and up to 0.7 (37 faces of 16 crystals), and five elements' mean surface energies within 21% of measurement; compounds' are untested."}, "notes": ["The surface stress is rough: in our test on one face of a metal, it went from 0.8 to 1.9 N/m with the mesh and the thickness.", "The cut leaves half of one plane on each side, and a face that ends in a whole plane can have very different values.", "The cut breaks 22.3 Au–Ga (2.61 Å) and 11.2 Au–Au (3.06 Å) bonds per nm², for the two new faces together.", "The slab is bare and stoichiometric. A learned potential (PET-OMat) chose its cut and starting positions, from which r²SCAN relaxed it. A reconstruction may have been missed, and no other thickness was tried.", "The values leave out spin–orbit coupling."], "structure": {"cell": {"a": 4.231, "c": 7.003}, "sites": [["Mg", "1a", 0, 0, 0], ["Au", "1c", 0.5, 0.5, 0], ["Au", "4i", 0, 0.5, 0.2812], ["Ga", "1d", 0.5, 0.5, 0.5]], "relaxed_in": "r²SCAN", "starting_structure": "a calculated one from the Alexandria database", "slab": {"atoms": 28, "thickness_A": 14.0, "surface_cell": {"a": 5.98, "b": 5.98, "gamma": 90.0}}}, "values": {"surface_energy_J_per_m2": 0.84, "work_function_eV": 4.83, "tensile_surface_stress_averaged_over_directions_N_per_m": 2.4, "outer_atoms_move_out_from_slab_middle_A": {"Ga": -0.14}}, "ground_state": {"method": "r²SCAN", "program": "dft", "energy_above_hull_meV_per_atom": 21, "magnetic_order": "none"}, "notes_on_the_results": {"notes": ["Another cut of this face gives 0.96 J/m², as the mean of its two sides."]}, "run_times": {"this_property": ["The learned potential PET-OMat, first guess at the structure, which DFT may not use (7 atoms): 8 s on 4 vCPUs (Intel Xeon).", "The learned potential PET-OMat, screening and relaxations of candidate slabs, 3 runs (at most 112 atoms): from 33 s (1 face) to 4.5 min (13 faces) on 16 vCPUs, summing to 6.5 min.", "r²SCAN relaxation in a fixed cell (35 atoms, 28 k-points, cell with vacuum, 5 steps): 5 s on one H100 GPU.", "r²SCAN relaxation in a fixed cell, 4 runs (cell with vacuum): from 12 s (14 atoms, 81 k-points, 4 steps) to 79 s (56 atoms, 27 k-points, 5 steps) on 16 vCPUs, summing to 2.9 min.", "r²SCAN single point, 6 runs: from 28 s (7 atoms, 1,690 k-points) to 8.3 min (35 atoms, 60 k-points, cell with vacuum) on 4 vCPUs (Intel Xeon), summing to 14 min.", "r²SCAN single point, 4 runs: from 15 s (14 atoms, 832 k-points) to 88 s (56 atoms, 52 k-points, cell with vacuum) on 16 vCPUs (AMD EPYC), summing to 3.3 min.", "Together these used 4.3 vCPU-hours and 5 s of an H100.", "These runs were for 5 cuts of its faces together."]}}